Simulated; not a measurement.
{"formula": "MgAu2", "space_group": "I4/mmm", "property": "relaxed structure and formation energy", "method": {"name": "r²SCAN", "program": "dft", "known_error": "On alloys and other crystals with few anions or none in our tests, it missed measured formation enthalpies by 0.05 eV per atom and volumes by 1.5% on average. Its competing phases and elements may have used any of our builds. Put on one zero, their energies agreed within 0.13 meV per atom in nine of ten, but about one magnetic run in fifty ended in another state."}, "notes": ["The values with spin–orbit coupling rest on a further run, with no atom moved. All the others leave it out.", "The hull is built from a list of measured and predicted phases of these elements, in the same method. Most of those were relaxed by a learned potential and then loosely by DFT, which in a few left the potential's cell as it was.", "In our tests the cohesive energies of 22 transition metals missed by 0.4 eV per atom on average, and a compound carries its elements' errors in proportion.", "The states at the Fermi level are averaged over about 0.1 eV.", "The formation energy is relative to hcp Mg and fcc Au."], "values": {"formation_energy_eV_per_atom": -0.47, "energy_above_hull_meV_per_atom": 8, "cohesive_energy_eV_per_atom": 3.32, "band_gap_eV": 0.0, "states_at_fermi_level_per_eV_per_atom": 0.29, "unenhanced_sommerfeld_coefficient_mJ_per_K2_per_mol_of_atoms": 0.68, "density_g_per_cm3": 13.17, "volume_Å3_per_atom": 17.58, "magnetic_order": "none", "formation_energy_with_spin_orbit_eV_per_atom": -0.469, "band_gap_with_spin_orbit_eV": 0.0, "states_at_fermi_level_with_spin_orbit_per_eV_per_atom": 0.3, "dimensions_of_bonding": 3, "is_polar": false, "nearest_neighbours_Å": {"Mg–Au": 2.82}, "neighbours": {"Mg": "10 Au (8 at 2.82 and 2 at 3.01 Å)", "Au": "5 Mg (4 at 2.82 and 1 at 3.01 Å) and 5 Au (1 at 2.85 and 4 at 2.91 Å)"}, "shortest_distances_of_other_pairs_Å": {"Mg–Mg": 3.45}, "lowest_mixture_of_other_formulas": [{"formula": "Mg2Au3", "space_group": "I4/mmm", "share_of_atoms": 0.556, "formation_energy_eV_per_atom": -0.533, "structure_is_from": "Alexandria"}, {"formula": "MgAu3", "space_group": "Cmcm", "share_of_atoms": 0.444, "formation_energy_eV_per_atom": -0.408, "structure_is_from": "the Materials Project"}], "energy_above_that_mixture_meV_per_atom": 8}, "structure": {"cell": {"a": 3.448, "c": 8.871}, "sites": [["Mg", "2a", 0, 0, 0], ["Au", "4e", 0, 0, 0.3393]], "relaxed_in": "r²SCAN", "before_relaxation": {"source": "a calculated one from the Materials Project", "space_group": "C2/m", "cell": {"a": 10.257, "b": 3.079, "c": 7.398, "beta": 111.27}, "sites": [["Mg", "4i", 0.0185, 0, 0.2682], ["Au", "4i", 0.3352, 0, 0.4], ["Au", "4i", 0.35, 0, 0.9442]]}}, "notes_on_the_results": {"notes": ["DFT reaches this structure both by itself and after a learned potential has taken the relaxation's first steps. No distortion of lower symmetry was looked for, except any that an order of spins or orbitals brings, so the crystal may be unstable against one.", "The crystal's relaxation began in space group C2/m with 6 atoms in the primitive cell, and ended within 0.03 Å of the higher symmetry of space group I4/mmm.", "Another structure of this formula, one from the Materials Project in space group Cmcm, lies 3 meV per atom below the crystal, which counts as a tie, and has nearly the same volume.", "The relaxed crystal is itself among the listed phases, one built by analogy with a form of Au₂Be.", "No lower state came from starting with parallel spins."]}, "run_times": {"relaxation_and_ground_state": ["The learned potential PET-MAD, first guess at the structure, which DFT may not use (6 atoms): 7 s on 4 vCPUs (AMD EPYC).", "r²SCAN single point, 12 runs: from 5 s (3 atoms, 576 k-points, light settings) to 20 s (6 atoms, 288 k-points, spin-polarised, light settings) on 4 vCPUs (Intel Xeon), summing to 2.6 min.", "r²SCAN relaxation, 6 runs: from 9 s (6 atoms, 392 k-points, 4 steps) to 53 s (6 atoms, 972 k-points, 14 steps) on 16 vCPUs (Intel Xeon), summing to 2.1 min.", "r²SCAN relaxation, 3 runs: from 10 s (6 atoms, 144 k-points, 2 steps) to 12 s (6 atoms, 144 k-points, 6 steps) on 4 vCPUs (Intel Xeon), summing to 32 s.", "r²SCAN single point with band energies (3 atoms, 864 k-points, bands at 348 k-points): 9 s on 4 vCPUs (Intel Xeon).", "r²SCAN single point with density of states (3 atoms, 3,087 k-points): 13 s on 4 vCPUs (Intel Xeon).", "r²SCAN+SOC single point with density of states (3 atoms, 3,087 k-points): 16 s on 16 vCPUs (Intel Xeon).", "Together these used 52 vCPU-minutes."]}}